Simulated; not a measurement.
{"series": "Added O atoms in amorphous In–Ga–Zn oxide (In:Ga:Zn = 5:1:3)", "what_changes": "the site", "about": "These values are gathered from the members' own records, and the series may have further members that aren't given here. A pair of members is compared in the methods that have both. The methods disagree on it if two put it in opposite orders, each by more than any stated margin, and it's otherwise too close to tell if one is within that margin. Signs are counted likewise. A percentage is null where the mean size is within the margin. Agreement between methods doesn't show that they're right.", "quantities": [{"quantity": "the barrier of the lowest hop found at charge −2 (the spare oxide ion moves on), in eV", "methods_and_checks": ["Plane-wave PAW DFT in our DFT code, in periodic amorphous cells of about 72 metal atoms that a learned potential quenched and r²SCAN relaxed. r²SCAN found the structures, and the hybrids are single points there. DD-PBE0 has 1/ε∞ of exact exchange, and HISS is a double range-separated hybrid. Each site is an O that was chosen at random, apart from its cell's others. \"HSE06, relaxed\" is no single point, but has each structure converged again in HSE06. At each charge DFT relaxed starting structures about the site. Where a first round of those gave a form of the wanted sort, with an even number of electrons, a learned potential proposed more. The lowest form of that sort was taken, which needn't be the lowest in the cell. Where hops were searched, it then settled, step by step, into any lower minimum that it reaches with its charge kept, either over less than 0.2 eV or, if that minimum is no hop away, by a way no higher than its lowest hop. The film wasn't annealed about it. At −2 the added O is an oxide ion like the rest, and is taken to be the one that is left over when all O are matched to the perfect film's sites by the least movement. At 0 two O are bonded, as a peroxide. The first starts lay within about 3.5 Å of the chosen O, and were followed wherever they relaxed to. The charge −1, which has one hole within 4.2 Å of the added O, was searched from their forms. A single hole counts as trapped if two atoms have at least 0.45 of its spin in r²SCAN, by Hirshfeld's moments. r²SCAN tends to spread a hole, and to distort the film too little about it. It may find none where a hybrid would, and the hybrids' single points may bind one too weakly. That, or a missed form, would make the correlation energy U too low. So a hole was also relaxed in HSE06 directly, with the metals pushed back from one O near the defect, and the spin set there. It began from r²SCAN's lowest minimum, or from the form with no hole, and r²SCAN's starts may include its result. In \"HSE06, relaxed\", levels and comparisons between sites take the lower of the two forms, unless that hole went over 4.2 Å away. Where it's over 0.1 eV the lower, those comparisons leave out the other methods' values that involve this charge, as a film's means always do. They leave out those values in every method where HSE06's hole didn't stay at the defect, and r²SCAN's lies over 0.2 eV above one that spread or went elsewhere. A hop moves the defect by over 1.5 Å, or changes which anions are bonded to each other. It keeps its charge all the way, and in r²SCAN has a barrier back of at least 0.15 eV. Ways on which the charge leaves for a band weren't aimed at, and don't count. An oxide ion often moves by pushing on the next, so any O within 3 Å of it may make that move. But where the spare's own place moves no more than 1.5 Å, it's called a rearrangement, and isn't ranked among the ion's hops. A peroxide's paths were searched without spin, so a lower one on which its two holes part would be missed. A hop's barrier is r²SCAN's highest saddle over the start, with no zero-point energy or correction for images. Where it has several, those within 0.1 eV of that one were tested too, and some lower ones, as where its prefactor is large. So was every saddle at which a peroxide's bond is over 1.6 Å long, or shared with a third O, as the hybrids raise those. Its rate adds the waiting time over any of them that lengthens the wait by a quarter or more in some method. An untested one may still be the slowest. A rate is along that one way, and counts no time in any minimum but the start. A hop's end may fall further. A single hop may be undone, so these aren't the activation energies of diffusion. A hop is a site's lowest of its sort in r²SCAN, even where the defect would sooner ionise. A site has no value where none of that sort was converged, and may have none where its search suggests a lower one, so those that have one needn't be typical. Nor has it one in a method in which the hop is shallow, with a filled level at its start or a counted saddle over the conduction edge or within 0.3 eV of it. Of a site's hops that end with the same sort of bonds among anions, only the lowest counts, and none does where a lower way was left unjoined. At 14 sites of seven such defects in two compositions, r²SCAN's search was repeated with about twice the starts and paths. Two, of F and Cl in an O's place, found lower starts and hadn't ended. Of the others' 14 lowest barriers, eight stayed within 0.05 eV, and six fell, by 3 to 23%, so a lower hop is often missed. Converged again in cells four times as large, in r²SCAN at the lower cutoff, 13 barriers moved by 0.06 eV (root mean square; 4% of their mean), and one of them by about 20%. Another, which moves 26 atoms, didn't converge there. At the same structures, 94 r²SCAN barriers, none of them O₂'s, differed in VASP by 0.05 eV (root mean square; 4% of their mean), and the oxide ion's by 9%. Against the RPA at the same structures, 131 barriers of F, Cl, N₂ and the oxide ion differed by 8% in r²SCAN, 4% in HSE06, 5% in DD-PBE0 and 14% in HISS (root mean squares, over their mean of 1.3 eV). But 31 of a peroxide were on average 5% under the RPA's in r²SCAN, and 28% over it in HSE06, 33% in DD-PBE0 and 55% in HISS. These defects' prefactors weren't tested, and nor was the harmonic approximation. We know of no measured barrier or rate that is surely this defect's, so these values are unchecked."], "members": [{"member": "cell 1, site 108", "note": "Its own metals are InGaZn2. With electrons at the conduction edge, in some method it may sooner change its charge."}, {"member": "cell 1, site 163", "note": "Its own metals are InGaZn2. With electrons at the conduction edge, in some method it may sooner change its charge."}, {"member": "cell 2, site 151", "note": "Its own metals are In2GaZn. With electrons at the conduction edge, in some method it may sooner change its charge."}, {"member": "cell 2, site 94", "note": "Its own metals are In2Zn2. It starts from a lower form than the first search's, into which it settled."}, {"member": "cell 3, site 114", "note": "Its own metals are InGaZn. It starts from a lower form than the first search's, into which it settled. With electrons at the conduction edge, in some method it may sooner change its charge."}, {"member": "cell 3, site 164", "note": "Its own metals are In2Zn2."}, {"member": "cell 4, site 110", "note": "Its own metals are In2Zn. It starts from a lower form than the first search's, into which it settled. With electrons at the conduction edge, in some method it may sooner change its charge."}, {"member": "cell 4, site 84", "note": "Its own metals are InGaZn2. Its defect led to a lower form of the cell. With electrons at the conduction edge, in some method it may sooner change its charge."}, {"member": "cell 5, site 83", "note": "Its own metals are In2GaZn. With electrons at the conduction edge, in some method it may sooner change its charge."}, {"member": "cell 5, site 89", "note": "Its own metals are In2GaZn. With electrons at the conduction edge, in some method it may sooner change its charge."}, {"member": "cell 6, site 122", "note": "Its own metals are In3Zn."}, {"member": "cell 6, site 143", "note": "Its own metals are InZn2. With electrons at the conduction edge, in some method it may sooner change its charge."}], "agreement": {"margin": 0.05, "all methods": {"on_each_member's_sign": {"agree": 12, "disagree": 0}, "on_each_pair's_order": {"agree": 47, "disagree": 3, "too_close_to_tell": 16}}}}, {"quantity": "the barrier of the lowest hop found at charge 0 (the O–O bond passes to another pair of O), in eV", "methods_and_checks": ["Plane-wave PAW DFT in our DFT code, in periodic amorphous cells of about 72 metal atoms that a learned potential quenched and r²SCAN relaxed. r²SCAN found the structures, and the hybrids are single points there. DD-PBE0 has 1/ε∞ of exact exchange, and HISS is a double range-separated hybrid. Each site is an O that was chosen at random, apart from its cell's others. \"HSE06, relaxed\" is no single point, but has each structure converged again in HSE06. At each charge DFT relaxed starting structures about the site. Where a first round of those gave a form of the wanted sort, with an even number of electrons, a learned potential proposed more. The lowest form of that sort was taken, which needn't be the lowest in the cell. Where hops were searched, it then settled, step by step, into any lower minimum that it reaches with its charge kept, either over less than 0.2 eV or, if that minimum is no hop away, by a way no higher than its lowest hop. The film wasn't annealed about it. At −2 the added O is an oxide ion like the rest, and is taken to be the one that is left over when all O are matched to the perfect film's sites by the least movement. At 0 two O are bonded, as a peroxide. The first starts lay within about 3.5 Å of the chosen O, and were followed wherever they relaxed to. The charge −1, which has one hole within 4.2 Å of the added O, was searched from their forms. A single hole counts as trapped if two atoms have at least 0.45 of its spin in r²SCAN, by Hirshfeld's moments. r²SCAN tends to spread a hole, and to distort the film too little about it. It may find none where a hybrid would, and the hybrids' single points may bind one too weakly. That, or a missed form, would make the correlation energy U too low. So a hole was also relaxed in HSE06 directly, with the metals pushed back from one O near the defect, and the spin set there. It began from r²SCAN's lowest minimum, or from the form with no hole, and r²SCAN's starts may include its result. In \"HSE06, relaxed\", levels and comparisons between sites take the lower of the two forms, unless that hole went over 4.2 Å away. Where it's over 0.1 eV the lower, those comparisons leave out the other methods' values that involve this charge, as a film's means always do. They leave out those values in every method where HSE06's hole didn't stay at the defect, and r²SCAN's lies over 0.2 eV above one that spread or went elsewhere. A hop moves the defect by over 1.5 Å, or changes which anions are bonded to each other. It keeps its charge all the way, and in r²SCAN has a barrier back of at least 0.15 eV. Ways on which the charge leaves for a band weren't aimed at, and don't count. An oxide ion often moves by pushing on the next, so any O within 3 Å of it may make that move. But where the spare's own place moves no more than 1.5 Å, it's called a rearrangement, and isn't ranked among the ion's hops. A peroxide's paths were searched without spin, so a lower one on which its two holes part would be missed. A hop's barrier is r²SCAN's highest saddle over the start, with no zero-point energy or correction for images. Where it has several, those within 0.1 eV of that one were tested too, and some lower ones, as where its prefactor is large. So was every saddle at which a peroxide's bond is over 1.6 Å long, or shared with a third O, as the hybrids raise those. Its rate adds the waiting time over any of them that lengthens the wait by a quarter or more in some method. An untested one may still be the slowest. A rate is along that one way, and counts no time in any minimum but the start. A hop's end may fall further. A single hop may be undone, so these aren't the activation energies of diffusion. A hop is a site's lowest of its sort in r²SCAN, even where the defect would sooner ionise. A site has no value where none of that sort was converged, and may have none where its search suggests a lower one, so those that have one needn't be typical. Nor has it one in a method in which the hop is shallow, with a filled level at its start or a counted saddle over the conduction edge or within 0.3 eV of it. Of a site's hops that end with the same sort of bonds among anions, only the lowest counts, and none does where a lower way was left unjoined. At 14 sites of seven such defects in two compositions, r²SCAN's search was repeated with about twice the starts and paths. Two, of F and Cl in an O's place, found lower starts and hadn't ended. Of the others' 14 lowest barriers, eight stayed within 0.05 eV, and six fell, by 3 to 23%, so a lower hop is often missed. Converged again in cells four times as large, in r²SCAN at the lower cutoff, 13 barriers moved by 0.06 eV (root mean square; 4% of their mean), and one of them by about 20%. Another, which moves 26 atoms, didn't converge there. At the same structures, 94 r²SCAN barriers, none of them O₂'s, differed in VASP by 0.05 eV (root mean square; 4% of their mean), and the oxide ion's by 9%. Against the RPA at the same structures, 131 barriers of F, Cl, N₂ and the oxide ion differed by 8% in r²SCAN, 4% in HSE06, 5% in DD-PBE0 and 14% in HISS (root mean squares, over their mean of 1.3 eV). But 31 of a peroxide were on average 5% under the RPA's in r²SCAN, and 28% over it in HSE06, 33% in DD-PBE0 and 55% in HISS. These defects' prefactors weren't tested, and nor was the harmonic approximation. We know of no measured barrier or rate that is surely this defect's, so these values are unchecked."], "members": [{"member": "cell 1, site 108", "note": "With electrons at the conduction edge, in some method it may sooner change its charge."}, {"member": "cell 1, site 163", "note": "With electrons at the conduction edge, in some method it may sooner change its charge."}, {"member": "cell 2, site 151", "note": "With electrons at the conduction edge, in some method it may sooner change its charge."}, {"member": "cell 2, site 94", "note": "With electrons at the conduction edge, in some method it may sooner change its charge."}, {"member": "cell 3, site 114", "note": "With electrons at the conduction edge, in some method it may sooner change its charge."}, {"member": "cell 3, site 164", "note": "With electrons at the conduction edge, in some method it may sooner change its charge."}, {"member": "cell 4, site 110", "note": "With electrons at the conduction edge, in some method it may sooner change its charge."}, {"member": "cell 4, site 84", "note": "Its defect led to a lower form of the cell. With electrons at the conduction edge, in some method it may sooner change its charge."}, {"member": "cell 5, site 83", "note": "With electrons at the conduction edge, in some method it may sooner change its charge."}, {"member": "cell 5, site 89", "note": "With electrons at the conduction edge, in some method it may sooner change its charge."}, {"member": "cell 6, site 122", "note": "With electrons at the conduction edge, in some method it may sooner change its charge."}, {"member": "cell 6, site 143", "note": "With electrons at the conduction edge, in some method it may sooner change its charge."}], "agreement": {"margin": 0.05, "all methods": {"on_each_member's_sign": {"agree": 12, "disagree": 0}, "on_each_pair's_order": {"agree": 49, "disagree": 6, "too_close_to_tell": 11}}}}, {"quantity": "the level (0/−2) from the conduction edge, in eV"}, {"quantity": "the level (0/−1) from the conduction edge, in eV"}, {"quantity": "the level (−1/−2) from the conduction edge, in eV"}, {"quantity": "the level (0/−2) over the valence edge, in eV"}, {"quantity": "the level (0/−1) over the valence edge, in eV"}, {"quantity": "the level (−1/−2) over the valence edge, in eV"}, {"quantity": "the correlation energy U, which is the second electron's level less the first's, in eV", "methods_and_checks": ["Plane-wave PAW DFT in our DFT code, in periodic amorphous cells of about 72 metal atoms that a learned potential quenched and r²SCAN relaxed. r²SCAN found the structures, and the hybrids are single points there. DD-PBE0 has 1/ε∞ of exact exchange, and HISS is a double range-separated hybrid. Each site is an O that was chosen at random, apart from its cell's others. \"HSE06, relaxed\" is no single point, but has each structure converged again in HSE06. At each charge DFT relaxed starting structures about the site. Where a first round of those gave a form of the wanted sort, with an even number of electrons, a learned potential proposed more. The lowest form of that sort was taken, which needn't be the lowest in the cell. Where hops were searched, it then settled, step by step, into any lower minimum that it reaches with its charge kept, either over less than 0.2 eV or, if that minimum is no hop away, by a way no higher than its lowest hop. The film wasn't annealed about it. At −2 the added O is an oxide ion like the rest, and is taken to be the one that is left over when all O are matched to the perfect film's sites by the least movement. At 0 two O are bonded, as a peroxide. The first starts lay within about 3.5 Å of the chosen O, and were followed wherever they relaxed to. The charge −1, which has one hole within 4.2 Å of the added O, was searched from their forms. A single hole counts as trapped if two atoms have at least 0.45 of its spin in r²SCAN, by Hirshfeld's moments. r²SCAN tends to spread a hole, and to distort the film too little about it. It may find none where a hybrid would, and the hybrids' single points may bind one too weakly. That, or a missed form, would make the correlation energy U too low. So a hole was also relaxed in HSE06 directly, with the metals pushed back from one O near the defect, and the spin set there. It began from r²SCAN's lowest minimum, or from the form with no hole, and r²SCAN's starts may include its result. In \"HSE06, relaxed\", levels and comparisons between sites take the lower of the two forms, unless that hole went over 4.2 Å away. Where it's over 0.1 eV the lower, those comparisons leave out the other methods' values that involve this charge, as a film's means always do. They leave out those values in every method where HSE06's hole didn't stay at the defect, and r²SCAN's lies over 0.2 eV above one that spread or went elsewhere. A formation energy has the Fermi level at the same method's conduction edge, counts O from ½O₂ at rest, and has Kumagai and Oba's correction for a charge's images. A level (q/q′) is the Fermi level at which those charges' lowest forms tie. Unless they say otherwise, levels are counted from the same method's conduction edge in the perfect cell, with its atoms at rest, so a positive one is in the band. The valence edge is that cell's highest filled level, and a level under it means that the holes would rather be in the band. Two charges' forms may lie at different places, and what is calculated from both then includes the energy of that move. A site that has no such form, as one that traps nothing, has no value. At 30 sites of ten such defects in three compositions, r²SCAN's search was repeated with up to twice the starts and other random shakes. Of their 55 forms, 51 kept their energy within 0.05 eV. The other four differed by 0.3 to 0.5 eV (20 to 35% of r²SCAN's mean gap), two each way, so a search can miss a lower form. In cells four times as large, relaxed again in r²SCAN at the lower cutoff and with no new search, 55 formation energies moved by 0.13 eV, and 39 levels by 0.12 (root mean squares; both about 9% of that gap). Those of charged added O, of two holes and of two trapped electrons moved by up to 0.5. At the same structures, 16 r²SCAN levels differed in VASP by 0.04 eV, and 47 formation energies by 0.08 (root mean squares; 3 and 6% of that gap). From each method's conduction edge, 27 two-electron levels of added O, and of N, F or Cl in an O's place, lay on average 0.60 eV higher in r²SCAN than in the RPA with G₀W₀'s edge, and 0.42 higher in HSE06 (20 and 14% of G₀W₀'s gap). DD-PBE0's and HISS's differed from the RPA's by 2 and 4% of it (root mean squares). No energy or level of this defect in an amorphous film was compared with a measurement, so those and their trends with composition are unchecked. We found no sound measured energy of a peroxide of In, Ga or Zn. In crystals, the enthalpies of making Li₂O₂, SrO₂ and BaO₂ from their metals' oxides and O₂ were compared with measured ones, at 298 K and with r²SCAN's harmonic modes. HSE06's were too high by 0.29 eV for each added O (a root mean square; 49% of their size), which misses our bar of 0.2 eV, DD-PBE0's by 49%, HISS's by 41% and r²SCAN's by 27%. HSE06's changes between metals were off by 17% of the measured changes, within our bar of 50%. HSE06's gap of amorphous InGaZnO₄ is 21% under measured ones, and DD-PBE0's and HISS's are 8 to 9% over."], "members": [{"member": "cell 1, site 108", "note": "Its charges' forms lie up to 6.7 Å apart."}, {"member": "cell 1, site 163", "note": "Its charges' forms lie up to 7.8 Å apart."}, {"member": "cell 2, site 151"}, {"member": "cell 2, site 94", "note": "Its charges' forms lie up to 6.5 Å apart. A form of it settled lower while its hops were searched."}, {"member": "cell 3, site 114", "note": "Its charges' forms lie up to 6.5 Å apart. A form of it settled lower while its hops were searched."}, {"member": "cell 3, site 164", "note": "Its charges' forms lie up to 2.8 Å apart."}, {"member": "cell 4, site 110", "note": "Its charges' forms lie up to 5.9 Å apart. A form of it settled lower while its hops were searched."}, {"member": "cell 4, site 84", "note": "Its defect led to a lower form of the cell. Its charges' forms lie up to 5.6 Å apart."}, {"member": "cell 5, site 83", "note": "Its charges' forms lie up to 3.7 Å apart."}, {"member": "cell 5, site 89", "note": "Its charges' forms lie up to 2.7 Å apart."}, {"member": "cell 6, site 122", "note": "Its charges' forms lie up to 5.2 Å apart. A form of it settled lower while its hops were searched."}, {"member": "cell 6, site 143", "note": "Its charges' forms lie up to 4.7 Å apart."}], "agreement": {"margin": 0.05, "all methods": {"on_each_member's_sign": {"agree": 4, "disagree": 2, "too_close_to_tell": 2}, "on_each_pair's_order": {"agree": 18, "disagree": 5, "too_close_to_tell": 5}}}}, {"quantity": "the formation energy at charge 0, in eV"}, {"quantity": "the formation energy at charge −1, in eV"}, {"quantity": "the formation energy at charge −2, in eV"}]}